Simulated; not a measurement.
{"formula": "KNbO3", "space_group": "Amm2", "property": "relaxed structure and formation energy", "method": {"name": "r²SCAN", "program": "dft", "known_error": "On oxides and halides in our tests, it missed measured formation enthalpies by 0.07 eV per atom and volumes by 1% on average. Its competing phases and elements may have used any of our builds. Put on one zero, their energies agreed within 0.13 meV per atom in nine of ten, but about one magnetic run in fifty ended in another state."}, "notes": ["A learned potential took the relaxation's first steps, and DFT finished it. No distortion of lower symmetry was looked for, except any that an order of spins or orbitals brings, so the crystal may be unstable against one.", "The hull is built from a list of measured and predicted phases of these elements, in the same method. Most of those were relaxed by a learned potential and then loosely by DFT, which in a few left the potential's cell as it was.", "In our tests the cohesive energies of 22 transition metals missed by 0.4 eV per atom on average, and a compound carries its elements' errors in proportion.", "A label such as O1 counts that element's sites, in the structure's order.", "The formation energy is relative to bcc K, bcc Nb and O₂ molecules.", "The gap in r²SCAN is typically 20 to 30% too narrow, by our tests."], "values": {"formation_energy_eV_per_atom": -2.777, "energy_above_hull_meV_per_atom": 0, "cohesive_energy_eV_per_atom": 5.94, "band_gap_eV": 2.5, "gap_is_direct": false, "least_direct_gap_eV": 3.4, "density_g_per_cm3": 4.59, "volume_Å3_per_atom": 13.02, "magnetic_order": "none", "dimensions_of_bonding": 3, "is_polar": true, "nearest_neighbours_Å": {"Nb–O": 1.87, "K–O": 2.74}, "neighbours": {"K": "12 O at 2.74 to 3.00 Å [KO₁₂ cuboctahedron]", "Nb": "6 O (2 at 1.87, 2 at 1.99 and 2 at 2.19 Å) [NbO₆ octahedron, uneven bonds, angles 83 to 97°]", "O1": "2 Nb at 1.99 Å (168° apart) and 4 K (1 at 2.74, 2 at 2.86 and 1 at 3.00 Å)", "O2": "2 Nb at 1.87 and 2.19 Å (173° apart) and 4 K (2 at 2.79 and 2 at 2.89 Å)"}, "shortest_distances_of_other_pairs_Å": {"K–Nb": 3.42, "K–K": 3.97, "Nb–Nb": 3.97}, "lowest_mixture_of_other_formulas": [{"formula": "K4Nb6O17", "space_group": "Pnma", "share_of_atoms": 0.771, "formation_energy_eV_per_atom": -2.807, "structure_is_from": "the Materials Project"}, {"formula": "K3NbO4", "space_group": "P-1", "share_of_atoms": 0.229, "formation_energy_eV_per_atom": -2.393, "structure_is_by_analogy": true}], "energy_above_that_mixture_meV_per_atom": -65}, "measured": ["Measured at an unlisted temperature: a = 3.971 Å, b = 5.697 Å and c = 5.720 Å (Katz and Megaw, Acta Crystallographica, 1967; COD 2310011). The relaxed volume is 0.6% larger. In the measured cell, the relaxed fractional coordinates put every atom within 0.08 Å of its measured place.", "The measured enthalpy of formation is −2.769 eV per atom, at 298 K, by oxide melt solution calorimetry, taken here to be of the form with space group Amm2 (Sahu et al., Journal of Materials Chemistry C, 2015).", "The measured bulk modulus is 142 GPa, by x-ray diffraction (quoted by Errandonea and Moya, arXiv:cond-mat/9707309, 1997).", "The measured highest Raman-active phonon that isn't an LO mode is about 602 cm⁻¹, at room temperature, by Raman scattering, on a polycrystal (Zhang et al., Nanomaterials, 2021).", "The measured static permittivity is 985, along a, at 295 K (quoted by Liang et al., Applied Physics Letters, 2009). In this crystal's measurements the axes have been renamed where needed, so that they should be the calculated cell's. The papers may name them otherwise.", "The measured static permittivity is 45.1, along c, mechanically free, at room temperature, by impedance analysis, on a single-domain crystal (Budimir, thesis, 2006). In this crystal's measurements the axes have been renamed where needed, so that they should be the calculated cell's. The papers may name them otherwise.", "Another published value of the static permittivity is 24, along c, at constant strain, on a single crystal (quoted by Collet and Destrade, arXiv:1304.6268, 2013). In this crystal's measurements the axes have been renamed where needed, so that they should be the calculated cell's. The papers may name them otherwise.", "The measured refractive index is 2.28, for light of 846 nm polarised along a, the higher of two indices (quoted by Ludlow et al., arXiv:physics/0102032, 2001). In this crystal's measurements the axes have been renamed where needed, so that they should be the calculated cell's. The papers may name them otherwise.", "The measured refractive index is 2.13, for light of 846 nm polarised along c, the lower of two indices (quoted by Ludlow et al., arXiv:physics/0102032, 2001). In this crystal's measurements the axes have been renamed where needed, so that they should be the calculated cell's. The papers may name them otherwise.", "The measured spontaneous polarisation is 41 μC/cm², along c, by the Camlibel pulse method, on a single-domain crystal (Günter, Journal of Applied Physics, 1977). In this crystal's measurements the axes have been renamed where needed, so that they should be the calculated cell's. The papers may name them otherwise.", "The measured piezoelectric coefficient d₃₃ is 29.3 pC/N, along c (quoted by Bichurin et al., Materials, 2011). In this crystal's measurements the axes have been renamed where needed, so that they should be the calculated cell's. The papers may name them otherwise.", "The measured quadrupole coupling of its Nb atoms is 23.1 MHz, for ⁹³Nb (quoted by Lynch, thesis, 2017).", "The measured asymmetry of the field gradient of its Nb atoms is 0.8 (quoted by Lynch, thesis, 2017).", "The measured elastic constant C₃₃ is 186 GPa (quoted by Collet and Destrade, arXiv:1304.6268, 2013). In this crystal's measurements the axes have been renamed where needed, so that they should be the calculated cell's. The papers may name them otherwise.", "A measured enthalpy of formation is usually for about 298 K, and from the elements in their standard states. It includes zero-point motion and the heat that the compound and its elements take up from 0 K, which a calculated formation energy leaves out.", "Measured: density 4.59 g/cm³ (298 K).", "Measured: density 4.617 g/cm³ (orthorhombic).", "Measured: density 4.62 g/cm³ (distorted perovskite).", "Measured: formation enthalpy -1336 kJ/mol (orthorhombic perovskite, powder, 298 K, oxide melt solution calorimetry with thermochemical cycle).", "Measured: formation enthalpy -1336 kJ/mol, or -2.769 eV/atom (orthorhombic perovskite, powder, 298 K, oxide melt solution calorimetry with thermochemical cycle).", "Measured: volume 12.94 Å³/atom (diffraction)."], "structure": {"cell": {"a": 3.966, "b": 5.716, "c": 5.742}, "sites": [["K", "2a", 0, 0, 0], ["Nb", "2b", 0.5, 0, 0.4854], ["O", "2a", 0, 0, 0.5226], ["O", "4e", 0.5, 0.2463, 0.2703]], "relaxed_in": "r²SCAN", "before_relaxation": {"source": "a measured one from the Crystallography Open Database", "space_group": "Amm2", "cell": {"a": 3.971, "b": 5.697, "c": 5.72}, "sites": [["K", "2a", 0, 0, 0], ["Nb", "2b", 0.5, 0, 0.483], ["O", "2a", 0, 0, 0.504], ["O", "4e", 0.5, 0.246, 0.268]]}}, "notes_on_the_results": {"notes": ["Through its 6 O, Nb shares corners with 6 Nb (Nb–O–Nb 168 to 173°). That count leaves out K.", "Another structure of this formula, one from the Materials Project in space group R3m, is level with the crystal, and has nearly the same volume.", "The relaxed crystal is itself among the listed phases, one from the Materials Project, and the Materials Project or the COD lists a sample in its space group.", "No moments survive from a start with parallel spins.", "The band gap is indirect, from the zone-boundary point k = (0.5, 0, 1) to Γ. The least direct gap lies at Γ. Here k is in the reciprocal axes of the conventional cell."]}, "run_times": {"relaxation_and_ground_state": ["r²SCAN single point (5 atoms, 128 k-points, spin-polarised): 7 s on 4 vCPUs (AMD EPYC).", "r²SCAN relaxation, 2 runs (5 atoms): 9 s (128 k-points, 7 steps) and 14 s (600 k-points, 5 steps) on 4 vCPUs (AMD EPYC).", "r²SCAN single point with band energies, 2 runs (5 atoms, 128 k-points): 5 s (bands at 18 k-points) and 10 s (bands at 154 k-points) on 4 vCPUs (AMD EPYC).", "Together these used 3.0 vCPU-minutes."]}}